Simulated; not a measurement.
{"formula": "K2YNb5O15", "space_group": "Cmmm", "property": "spin–orbit splittings at the band edges", "method": {"name": "r²SCAN with spin–orbit coupling", "program": "dft", "known_error": "In our tests on 11 semiconductors with no atom heavier than tellurium, r²SCAN's split-off energies were typically 5% under the measured ones (in Carrier and Wei, arXiv:cond-mat/0403409), while its gaps are usually too narrow, and its spin splittings have had only one test against measurement (Sakano et al., arXiv:1205.3005)."}, "notes": ["The bands, and so the gap, were made self-consistent with spin–orbit coupling, with no atom moved.", "The crystal has an inversion, which with time reversal keeps every level twofold, so no band's spins are split.", "Coordinates of k are in the reciprocal axes of the conventional cell.", "The remaining notes are on the crystal's structure and ground state.", "The gap in r²SCAN is typically 20 to 30% too narrow, by our tests."], "values": {"r²SCAN_gap_without_the_coupling_eV": 2.16, "r²SCAN_gap_with_the_coupling_eV": 2.16, "valence_top_at": "zone-boundary point k = (0, 1, 0.5)", "conduction_bottom_at": "near k = (0.54, 0, 0)", "valence_spin_splitting_meV": 0, "valence_spin_splitting_coefficient_α_eV_Å": 0, "conduction_spin_splitting_meV": 0, "conduction_spin_splitting_coefficient_α_eV_Å": 0}, "structure": {"cell": {"a": 10.312, "b": 15.271, "c": 3.918}, "sites": [["K", "4i", 0, 0.2995, 0], ["Y", "2a", 0, 0, 0], ["Nb", "2c", 0.5, 0, 0.5], ["Nb", "8q", 0.1891, 0.1296, 0.5], ["O", "2b", 0.5, 0, 0], ["O", "4f", 0.25, 0.25, 0.5], ["O", "4h", 0.128, 0, 0.5], ["O", "4j", 0, 0.1617, 0.5], ["O", "8p", 0.1639, 0.1162, 0], ["O", "8q", 0.1346, 0.4073, 0.5]], "relaxed_in": "r²SCAN", "starting_structure": "a calculated one from the Materials Project"}, "ground_state": {"method": "r²SCAN", "program": "dft", "energy_above_hull_meV_per_atom": 17, "magnetic_order": "none"}, "notes_on_the_results": {"notes": ["Without the coupling, the valence edge at the zone-boundary point k = (0, 1, 0.5) has three levels within 288 meV. With it, the second pair of levels there lies 134 meV lower than the first, and the third 288 meV lower. The closest fit to one threefold level has a split-off energy of under 1 meV. That doesn't count as a value, since unrelated levels can fit so small an energy by chance.", "Without the coupling, the conduction edge isn't a threefold level that lies clear of the other bands, so it gets no split-off energy."]}, "run_times": {"this_property": ["r²SCAN+SOC single point with band energies (23 atoms, 40 k-points, with a search for the band edges over many further k-points): 17 s on 16 vCPUs (AMD EPYC)."]}}